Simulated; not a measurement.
{"formula": "La2Fe3IrGe4", "space_group": "P-4m2", "property": "relaxed structure and formation energy", "method": {"name": "r²SCAN", "program": "dft", "known_error": "On magnetic metals in our tests, it missed measured formation enthalpies by 0.08 eV per atom and volumes by 2% on average. Its competing phases and elements may have used any of our builds. Put on one zero, their energies agreed within 0.13 meV per atom in nine of ten, but about one magnetic run in fifty ended in another state."}, "notes": ["A learned potential took the relaxation's first steps, and DFT finished it. No distortion of lower symmetry was looked for, except any that an order of spins or orbitals brings, so the crystal may be unstable against one.", "The values with spin–orbit coupling rest on a further run, with no atom moved and the spins started along c. All the others leave it out.", "The hull is built from a list of measured and predicted phases of these elements, in the same method. Most of those were relaxed by a learned potential and then loosely by DFT, which in a few left the potential's cell as it was.", "In our tests the cohesive energies of 22 transition metals missed by 0.4 eV per atom on average, and a compound carries its elements' errors in proportion.", "The states at the Fermi level are averaged over about 0.1 eV.", "A label such as Fe1 counts that element's sites, in the structure's order.", "Our list of phases has no other structure of this formula, so none was compared.", "r²SCAN puts the magnetic metals Cr, Fe and Co too low in energy beside many of their compounds, so one that has been made can seem unstable, most of all where that element is among its competing phases. In our tests, the formation energies of CoSb, Co₂P, Zr₂Co, HfCo₂, FeGe, FeSi and Cr₃Si lay about 0.1 to 0.2 eV per atom above measured ones, but those of Pt's alloys with Cr or Fe (CrPt₃, FePt, FePt₃ and Fe₃Pt) lay about as far below.", "r²SCAN can give a metal moments that are too large, or that the real one lacks, and can choose the wrong order."], "caution": "Some of these results are doubtful; see the notes after them.", "values": {"formation_energy_eV_per_atom": -0.538, "energy_above_hull_meV_per_atom": 64, "cohesive_energy_eV_per_atom": 4.99, "band_gap_eV": 0.0, "states_at_fermi_level_per_eV_per_atom": 0.39, "unenhanced_sommerfeld_coefficient_mJ_per_K2_per_mol_of_atoms": 0.93, "density_g_per_cm3": 8.33, "volume_Å3_per_atom": 18.5, "magnetic_order": "antiferromagnetic", "kind_of_order_is_decided_in_this_method": true, "net_moment_μB_per_formula_unit": 0.0, "formation_energy_with_spin_orbit_eV_per_atom": -0.538, "band_gap_with_spin_orbit_eV": 0.0, "states_at_fermi_level_with_spin_orbit_per_eV_per_atom": 0.4, "dimensions_of_bonding": 3, "is_polar": false, "nearest_neighbours_Å": {"Fe–Ge": 2.45, "Ir–Ge": 2.47, "La–Ge": 3.24}, "neighbours": {"La": "8 Ge (4 at 3.24 and 4 at 3.25 Å), 6 Fe (4 at 3.36 and 2 at 3.40 Å) and 2 Ir at 3.40 Å", "Fe1 and Fe2": "4 Ge at 2.45 Å, 4 Fe at 2.95 Å and 4 La at 3.36 Å", "Fe3": "4 Ge at 2.47 Å, 4 Ir at 2.95 Å and 4 La at 3.40 Å", "Ir": "4 Ge at 2.47 Å, 4 Fe at 2.95 Å and 4 La at 3.40 Å", "Ge1": "2 Fe at 2.47 Å, 2 Ir at 2.47 Å, 1 Ge at 2.70 Å and 4 La at 3.25 Å", "Ge2": "4 Fe at 2.45 Å, 1 Ge at 2.70 Å and 4 La at 3.24 Å"}, "lowest_mixture_of_other_formulas": [{"formula": "LaIrGe2", "space_group": "Cmcm", "share_of_atoms": 0.4, "formation_energy_eV_per_atom": -0.896, "structure_is_by_analogy": true}, {"formula": "Fe9Ge", "space_group": "C2/m", "share_of_atoms": 0.333, "formation_energy_eV_per_atom": -0.05, "structure_is_by_analogy": true}, {"formula": "La3Ge5", "space_group": "Fdd2", "share_of_atoms": 0.267, "formation_energy_eV_per_atom": -0.855, "structure_is_from": "the Materials Project"}], "energy_above_that_mixture_meV_per_atom": 64}, "structure": {"cell": {"a": 4.17, "c": 10.639}, "sites": [["La", "2g", 0, 0.5, 0.2478], ["Fe", "1a", 0, 0, 0], ["Fe", "1b", 0.5, 0.5, 0], ["Fe", "1c", 0.5, 0.5, 0.5], ["Ir", "1d", 0, 0, 0.5], ["Ge", "2g", 0, 0.5, 0.6243], ["Ge", "2g", 0, 0.5, 0.8783]], "relaxed_in": "r²SCAN", "before_relaxation": {"source": "a calculated one, made by putting other elements into a structure from the Materials Project or the Crystallography Open Database and relaxing it with the learned potential PET-OMat", "space_group": "P-4m2", "cell": {"a": 4.173, "c": 10.286}, "sites": [["La", "2g", 0, 0.5, 0.245], ["Fe", "1a", 0, 0, 0], ["Fe", "1b", 0.5, 0.5, 0], ["Fe", "1c", 0.5, 0.5, 0.5], ["Ir", "1d", 0, 0, 0.5], ["Ge", "2g", 0, 0.5, 0.6201], ["Ge", "2g", 0, 0.5, 0.892]]}}, "notes_on_the_results": {"notes": ["The formation energy is relative to double hcp La, ferromagnetic bcc Fe, fcc Ir and diamond Ge.", "In its magnetic order, a distortion strains the crystal by up to 1.3%, which is averaged out in the structure that is given."]}, "run_times": {"relaxation_and_ground_state": ["The learned potential PET-OMat, first guess at the structure, which DFT may not use (10 atoms): 12 s on 4 vCPUs (AMD EPYC).", "r²SCAN single point, 3 runs (spin-polarised): from 19 s (10 atoms, 64 k-points) to 3.7 min (20 atoms, 128 k-points, light settings) on 4 vCPUs, summing to 4.4 min.", "r²SCAN single point, 2 runs (spin-polarised): 24 s (10 atoms, 486 k-points) and 81 s (20 atoms, 128 k-points, light settings) on 16 vCPUs (AMD EPYC).", "r²SCAN relaxation (10 atoms, 256 k-points, spin-polarised, 7 steps): 38 s on 16 vCPUs (AMD EPYC).", "r²SCAN relaxation, 2 runs (10 atoms, 196 k-points): 26 s (7 steps) and 80 s (spin-polarised, 3 steps) on 4 vCPUs.", "r²SCAN single point, 9 runs (light settings): from 17 s (10 atoms, 256 k-points) to 4.2 min (20 atoms, 128 k-points, spin-polarised) on 4 vCPUs, summing to 18 min.", "r²SCAN single point, 3 runs (spin-polarised, light settings): from 27 s (20 atoms, 128 k-points) to 35 s (40 atoms, 64 k-points) on 16 vCPUs (AMD EPYC), summing to 94 s.", "r²SCAN single point, 2 runs (20 atoms, 288 k-points, spin-polarised): 5 s each on one H100 GPU.", "r²SCAN single point (10 atoms, 256 k-points, spin-polarised, light settings): 6.8 min on 4 vCPUs (Intel Xeon).", "r²SCAN relaxation (20 atoms, 100 k-points, spin-polarised, 5 steps): 2.7 min on 4 vCPUs (Intel Xeon 6975P-C).", "r²SCAN relaxation (20 atoms, 100 k-points, spin-polarised, 6 steps): 45 s on 16 vCPUs (AMD EPYC).", "r²SCAN single point with band energies (20 atoms, 288 k-points, bands at 137 k-points, spin-polarised): 2.2 min on 16 vCPUs (Intel Xeon).", "r²SCAN single point with density of states (20 atoms, 75 k-points, 600-point k-mesh for the density of states, spin-polarised): 4.0 min on 4 vCPUs (Intel Xeon).", "r²SCAN+SOC single point with density of states (20 atoms, 75 k-points, 600-point k-mesh for the density of states): 4.3 min on 16 vCPUs (Intel Xeon).", "Together these used 5.5 vCPU-hours and 10 s of an H100."]}}